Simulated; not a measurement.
{"title": "On bare rutile SnO₂(110), BCl₃ converts the oxide: one Sn atom leaves with Cl ligands, and the rest of the reagent stays", "sort": "conversion", "process": "A model of a step in thermal atomic layer etching. Materials and reagents are varied systematically, so this pair needn't be a known or workable etch.", "surface": "bare rutile SnO₂(110). The reacting atom is one of the top Sn atoms, chosen for its low coordination. It starts with 5 O as neighbours.", "notation": "Each energy is that of its equation's right side less the left, so it's negative where energy is released. What isn't in square brackets is a gas.", "series": [{"series": "On oxides, BCl₃ converts the oxide: a metal atom leaves with Cl ligands, and the rest of the reagent stays", "what_changes": "the surface", "here": "bare rutile SnO₂(110)"}, {"series": "On the (110) face of a rutile dioxide, BCl₃ converts the oxide: a metal atom leaves with Cl ligands, and the rest of the reagent stays", "what_changes": "the compound", "here": "SnO₂"}, {"series": "On bare rutile SnO₂(110), a reagent converts the oxide: one Sn atom leaves with Cl ligands, and the rest of the reagent stays", "what_changes": "the reagent", "here": "BCl₃"}, {"series": "On bare rutile SnO₂(110), MCl₃ converts the oxide: one Sn atom leaves with Cl ligands, and the rest of the reagent stays", "what_changes": "the central atom M", "here": "B"}], "method": {"slab": "The slab was cut from the bulk crystal, with 4 trilayers, of which the lowest 2 are held. Its back is bare and relaxed. For this record DFT relaxed all but the 72 held atoms of the slab's 144 (Sn₄₈O₉₆), in a periodic cell of 11.71 by 11.71 Å at 70° (1.29 nm²) that is 32.5 Å high.", "dft": "Plane-wave PAW DFT in our DFT code, with a cutoff of 570 eV (around which the plane waves fade out), the Γ point alone, Gaussian smearing of 0.02 eV and a dipole correction. Each gas is one molecule in a box, at the same cutoff. Structures were converged on r²SCAN+rVV10's own forces, to 0.03 eV/Å unless a doubt says otherwise, by our optimiser, in which a learned potential only chooses the next point. Each energy is then a single point with a search for lower electronic states, magnetic ones included. The values in HSE06-D3(BJ), rev-vdW-DF2, RPBE and ωB97M-V are such single points on r²SCAN+rVV10's structures, and not those methods' own minima or saddles. RPBE has no dispersion term, so can put a state that dispersion binds, as it does a large adsorbed molecule, far too high.", "search": "Each changed surface was searched with the potential PET-MAD-S 1.6, learned from r²SCAN without spin, with D3(BJ) added, in 576 relaxations from random starts, short hot dynamics, ligands placed anew and hops of anions. Only forms in which every ligand is whole and bonded to some metal atom or the new centre, and no other metal atom has moved by over 1.6 Å, were counted. Those counts include a deeper search, from new starts and with more moves of anions, for the surface with 2 B in place of its Sn atom, and 2 Cl adsorbed. Molecules' shapes and spins were searched with the learned potential OrbMol-v2. DFT relaxed the lowest one or few of each, and its own lowest is given. A lower form may exist."}, "known_errors": ["This sort of step hasn't been checked against measurements on surfaces.", "A search with twice the effort and another seed led DFT to a form of one of the changed surfaces over 0.1 eV lower in 11 of 46 repeated cases (by up to 1.33 eV). Those repeats were made without any deeper search. On halides, slabs with 1.5 to 2.1 times the atoms changed 12 cases' energies by 0.076 eV on average (2.1% of their mean size), and by at most 0.22. VASP, on the same structures and where it found the same total moments, changed 26 cases' energies by 0.035 eV on average (1.3% of their mean size), and by at most 0.18. A finer k-mesh changed 24 cases' energies by 0.007 eV on average (0.2% of their mean size), and by at most 0.08.", "With two or more ligands on the atom, one search alone can miss a far lower form. ", "Molecules and crystals passed our check of the changes between like cases, against measured or tabulated enthalpies, which include the vibrations that these energies lack. r²SCAN+rVV10's mean errors, with their shares of the enthalpies' mean size, were 0.17 eV (5%) for 19 sublimations of halides, 0.10 eV (9%) for 13 gaseous dimers and adducts, 0.31 eV (33%) for 9 gas reactions that each exchange two to four F for Cl (half of it from InF₃ alone) and 0.33 eV (35%) for 4 reactions that form gaseous acetylacetonates. In the first two groups its values mostly lie above the enthalpies. On r²SCAN+rVV10's structures the four shares were 4, 8, 50 and 52% in HSE06-D3(BJ); 11, 10, 39 and 46% in rev-vdW-DF2; 43, 42, 41 and 53% in RPBE; 4, 5, 35 and 24% in ωB97M-V.", "Energies are electronic ones, extrapolated to no smearing, with no zero-point, thermal or entropy terms and no spin–orbit coupling. They hold for this slab and coverage, and the slab's size wasn't varied for this case.", "These are differences between minima. No barrier was calculated, nor any decomposition of the ligands, and each gas is the one written molecule, though some would condense or form larger ones.", "A conversion counts from the free reagent and the bare surface, so it includes the binding of all that stays. The merely adsorbed reagent may lie far lower, so a negative value doesn't show that the oxide is etched."], "doubts": ["Binding on this face changes with the number of layers. On the bare slab, split water is bound about 0.1 eV (6%) more weakly than with five or six."], "values": [{"quantity": "energy of the conversion", "definition": "[the starting surface] + 2 BCl₃ → [the surface with 2 B in place of its Sn atom, and 2 Cl adsorbed] + SnCl₄", "eV": {"r²SCAN+rVV10": -4.03, "HSE06-D3(BJ)": -4.08, "rev-vdW-DF2": -3.88, "RPBE": -2.99, "ωB97M-V": -4.4}, "agreement": "The 4 methods with dispersion agree on the sign, and span 0.52 eV, or 13% of r²SCAN+rVV10's value. RPBE, without dispersion, has the same sign as r²SCAN+rVV10."}], "states": {"about": "All of these are r²SCAN+rVV10's, unless a key names another method. An atom's number is its place in the cell, and a bonded neighbour is any atom within about 1.3 times the sum of the covalent radii. A slab's gap and edges are those of the whole thin slab at its k-points, surface states and underside included, so they aren't the material's own. Where a molecule has no bound empty level, its LUMO is a state of its box. The dipole is the whole cell's, and is positive where its positive end is on top. Numbers differ from state to state. Positions are those of the reacting atom, its ligands and their bonded neighbours, or of the atoms around a vacancy, with the vacuum along +z.", "each": [{"state": "the starting surface", "formula": "Sn₄₈O₉₆", "bonded_neighbours_Å": {"Sn116": "O104 1.98, O127 2.05, O128 2.05, O134 2.05, O133 2.05"}, "bonds_that_tie_it_to_the_surface_Å": {"Sn116": [1.98, 2.05, 2.05, 2.05, 2.05]}, "bader_charges_e": {"Sn116": 2.53}, "gap_eV": {"r²SCAN+rVV10": 1.44, "HSE06-D3(BJ)": 2.43}, "band_edges_from_the_vacuum_eV": {"r²SCAN+rVV10": {"highest_filled": -7.84, "lowest_empty": -6.4}, "HSE06-D3(BJ)": {"highest_filled": -8.65, "lowest_empty": -6.22}}, "dipole_e_Å": -0.02, "positions_Å": "O104 12.41 4.58 15.33; Sn116 12.40 4.58 17.31; O127 10.38 4.69 17.60; O128 13.00 6.52 17.60; O133 11.81 2.64 17.60; O134 14.43 4.48 17.60"}, {"state": "BCl₃", "formula": "BCl₃", "bonded_neighbours_Å": {"B1": "Cl4 1.74, Cl3 1.74, Cl2 1.74"}, "bader_charges_e": {"B1": 2.12, "Cl4": -0.71}}, {"state": "the surface with 2 B in place of its Sn atom, and 2 Cl adsorbed", "formula": "Sn₄₇B₂O₉₆Cl₂", "other_starts_relaxed_by_dft_lie_higher_by_eV": [0.1, 0.17, 0.19, 0.19], "bonded_neighbours_Å": {"B144": "O104 1.40, O133 1.40, O132 1.40", "B145": "O126 1.39, O127 1.39, O142 1.42"}, "bonds_that_tie_it_to_the_surface_Å": {"B144": [1.4, 1.4, 1.4], "B145": [1.39, 1.39, 1.42]}, "ligands'_bonds_to_metal_atoms_Å": ["Cl: Cl146–Sn116 2.31", "Cl: Cl147–Sn115 2.31"], "bader_charges_e": {"B144": 2.42, "B145": 2.4, "Cl146": -0.51, "Cl147": -0.51, "sum over the ligands": -1.01}, "gap_eV": {"r²SCAN+rVV10": 1.31, "HSE06-D3(BJ)": 2.26}, "band_edges_from_the_vacuum_eV": {"r²SCAN+rVV10": {"highest_filled": -8.07, "lowest_empty": -6.77}, "HSE06-D3(BJ)": {"highest_filled": -8.84, "lowest_empty": -6.58}}, "dipole_e_Å": -0.34, "positions_Å": "O104 12.50 4.45 15.43; Sn115 9.91 2.87 17.47; Sn116 14.87 6.34 17.47; O126 10.57 5.00 17.44; O127 12.64 6.45 17.44; O132 12.11 2.86 17.17; O133 14.13 4.27 17.17; O142 10.74 6.97 18.68; B144 12.92 3.85 16.62; B145 11.43 5.98 17.92; Cl146 14.69 6.11 19.76; Cl147 10.18 2.96 19.76"}, {"state": "SnCl₄", "formula": "SnCl₄", "bonded_neighbours_Å": {"Sn1": "Cl5 2.30, Cl4 2.30, Cl2 2.30, Cl3 2.30"}, "bader_charges_e": {"Sn1": 2.08, "Cl2": -0.52, "Cl3": -0.52, "Cl4": -0.52, "Cl5": -0.52}, "homo_lumo_gap_eV": {"r²SCAN+rVV10": 4.75, "HSE06-D3(BJ)": 5.72}, "positions_Å": "Sn1 7.69 7.36 7.66; Cl2 6.17 6.39 6.24; Cl3 7.32 9.62 7.75; Cl4 7.46 6.47 9.76; Cl5 9.82 6.96 6.89"}]}, "run_times": ["r²SCAN+rVV10 relaxation in our DFT code, with the learned potential PET-MAD choosing the steps, 6 runs (144 to 147 atoms): 77 to 271 s each on 16 vCPUs (AMD EPYC, Intel Xeon).", "r²SCAN+rVV10 single point in our DFT code, with a search for lower electronic states, 6 runs (144 to 147 atoms): 75 to 292 s each on 16 vCPUs (AMD EPYC, Intel Xeon).", "search for low forms with the learned potential PET-MAD and D3(BJ), 4 runs (147 atoms): 2,879 to 3,958 s each on 16 vCPUs (AMD EPYC, Intel Xeon).", "search for low forms with the learned potential PET-MAD and D3(BJ) (144 atoms): 1,638 s on 32 vCPUs (Intel Xeon).", "rev-vdW-DF2 single point in our DFT code, with a search for lower electronic states, 2 runs (144 to 147 atoms): 55 to 110 s each on 16 vCPUs (AMD EPYC).", "RPBE single point in our DFT code, with a search for lower electronic states, 2 runs (144 to 147 atoms): 53 to 130 s each on 16 vCPUs (AMD EPYC, Intel Xeon).", "HSE06-D3(BJ) single point in our DFT code, with a search for lower electronic states (144 atoms): 14 s on one H200.", "ωB97M-V single point in our DFT code, with a search for lower electronic states (144 atoms): 31 s on one H200.", "search for a molecule's low forms with the learned potential OrbMol-v2, 2 runs (4 to 5 atoms): 10 to 13 s each on 8 vCPUs (AMD EPYC).", "r²SCAN+rVV10 relaxation of a molecule in our DFT code, with the learned potential OrbMol-v2 choosing the steps, 2 runs (4 to 5 atoms): 14 to 20 s each on 16 vCPUs (AMD EPYC).", "r²SCAN+rVV10 single point of a molecule in our DFT code, with a search for lower electronic states, 2 runs (4 to 5 atoms): 30 to 34 s each on 8 vCPUs (AMD EPYC).", "rev-vdW-DF2 single point of a molecule in our DFT code, with a search for lower electronic states, 2 runs (4 to 5 atoms): 20 s each on 8 vCPUs (AMD EPYC).", "RPBE single point of a molecule in our DFT code, with a search for lower electronic states, 2 runs (4 to 5 atoms): 12 to 15 s each on 8 vCPUs (AMD EPYC).", "HSE06-D3(BJ) single point of a molecule in our DFT code, with a search for lower electronic states (4 atoms): 23 s on 8 vCPUs (AMD EPYC).", "ωB97M-V single point of a molecule in our DFT code, with a search for lower electronic states (4 atoms): 93 s on 8 vCPUs (AMD EPYC).", "HSE06-D3(BJ) single point in our DFT code, with a search for lower electronic states (147 atoms): 361 s on 16 vCPUs (AMD EPYC).", "ωB97M-V single point in our DFT code, with a search for lower electronic states (147 atoms): 1,507 s on 16 vCPUs (AMD EPYC).", "HSE06-D3(BJ) single point of a molecule in our DFT code, with a search for lower electronic states (5 atoms): 11 s on one H200.", "ωB97M-V single point of a molecule in our DFT code, with a search for lower electronic states (5 atoms): 11 s on one H200."]}